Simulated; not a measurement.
{"formula": "LaGaAl", "space_group": "P-6m2", "property": "plasma frequency and Fermi velocity", "method": {"name": "r²SCAN", "program": "The DFT code and BoltzTraP2 26.3.1", "known_error": "In our tests on 28 metals, its plasma frequencies missed the measured ones by 13% in the median and were mostly too high, most of all in the magnets Fe and FeSn, at 1.7 and 2.6 times the measured."}, "notes": ["BoltzTraP2 interpolated the bands from 216 irreducible k-points. The sums over the Fermi surface are at 300 K, without spin–orbit coupling. The plasma frequency is Drude's, unscreened. All electrons are taken to have one mean free path λ, which isn't calculated. Correlations that make electrons heavier are left out."], "structure": {"cell": {"a": 4.358, "c": 4.505}, "sites": [["La", "1a", 0, 0, 0], ["Ga", "1d", "1/3", "2/3", 0.5], ["Al", "1f", "2/3", "1/3", 0.5]], "relaxed_in": "r²SCAN", "starting_structure": "a calculated one from the Alexandria database"}, "values": {"plasma_frequency_eV": 3.81, "rms_fermi_velocity_1e5_m_per_s": 5.19, "resistivity_times_mean_free_path_1e-16_ohm_m2": 18.2, "lowest_plasma_frequency_eV": 3.35, "highest_plasma_frequency_eV": 4.03, "resistivity_times_mean_free_path_along_best_axis_1e-16_ohm_m2": 16.7, "resistivity_times_mean_free_path_along_worst_axis_1e-16_ohm_m2": 22.3}, "ground_state": {"method": "r²SCAN", "program": "dft", "energy_above_hull_meV_per_atom": 0, "magnetic_order": "none"}, "notes_on_the_results": {"notes": ["The plasma frequency is 4.03 eV in the ab plane and 3.35 along c, with a root mean square of 3.81. On their own k-mesh, these sums have 0.51 states per eV and atom at the Fermi level.", "The resistivity times λ is 16.7 × 10⁻¹⁶ Ω m² in the ab plane and 22.3 along c, with a harmonic mean of 18.2."]}, "run_times": {"this_property": ["r²SCAN single point with band energies, 3 runs (3 atoms, 9×9×9 k-mesh): from 8 s (bands at 96 k-points) to 12 s (bands at 320 k-points) on 4 vCPUs (AMD EPYC), summing to 29 s.", "BoltzTraP2, band interpolation and Boltzmann transport, 2 runs (3 atoms, 3 bands): 6 s (96 irreducible k-points) and 6 s (216 irreducible k-points) on 4 vCPUs (Intel Xeon).", "Together these used 2.7 vCPU-minutes."]}}